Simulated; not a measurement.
{"formula": "C12H8Cl2N2Pb", "space_group": "C2/c", "property": "refractive index and optical absorption", "method": {"name": "r²SCAN+rVV10 by independent particles, moved to HSE06's gap, without excitons, local fields, phonons or spin–orbit coupling", "program": "dft", "known_error": "In our tests on 54 crystals with direct gaps over 1.2 eV, it missed the refractive index measured below the gap by 3% on average, while Abbe numbers were about a quarter too high, and absorption near the edge was often only half the measured."}, "notes": ["Local fields would lower the index and the absorption most for light polarised perpendicular to its chains. If p, d or f levels of Pb form a band edge, spin–orbit coupling mixes them, which can brighten a weak or forbidden transition, though not one that parity forbids, and can shrink the spread between polarisations.", "The onsets share the error of HSE06's gap. In our tests on 150 semiconductors to which it gave 1 to 4 eV, HSE06 missed the measured gap by 0.3 eV on average, and was up to about 1 eV too narrow in ionic ones.", "In our tests on five halides of Tl or Pb, HSE06's gap with the coupling was 0.4 to 1.0 eV narrower than the measured one.", "Coordinates of k are in the reciprocal axes of the conventional cell.", "The remaining notes are on the crystal's structure and ground state.", "Without spin–orbit coupling, the gap in r²SCAN+rVV10 of a halide of Tl or Pb is typically about 10% too narrow."], "structure": {"cell": {"a": 15.591, "b": 10.128, "c": 8.1, "beta": 103.99}, "sites": [["N", "8f", 0.0718, 0.245, 0.3884], ["H", "8f", 0.0676, 0.2061, 0.8685], ["H", "8f", 0.1652, 0.341, 0.5698], ["H", "8f", 0.1838, 0.0828, 0.0695], ["H", "8f", 0.2427, 0.1344, 0.6938], ["Pb", "4e", 0, 0.4532, 0.25], ["C", "8f", 0.037, 0.1145, 0.8145], ["C", "8f", 0.0382, 0.1285, 0.3205], ["C", "8f", 0.0763, 0.0064, 0.3851], ["C", "8f", 0.1421, 0.2448, 0.5187], ["C", "8f", 0.1524, 0.0095, 0.52], ["C", "8f", 0.1851, 0.1289, 0.5878], ["Cl", "8f", 0.1253, 0.4118, 0.048]], "relaxed_in": "r²SCAN+rVV10", "starting_structure": "a measured one from the Crystallography Open Database"}, "values": {"refractive_index_at_long_wavelengths": 1.93, "electronic_permittivity": 3.73, "refractive_index_at_589_nm": 2.02, "refractive_index_at_589_nm_by_polarisation": {"at 35° from c": 1.72, "along b": 2.03, "at 49° from a": 2.27}, "birefringence_at_long_wavelengths": 0.457, "birefringence_at_589_nm": 0.547, "abbe_number": 14, "onset_of_direct_absorption_at_1_per_μm_eV": 3.71, "onset_above_band_gap_eV": 0.5, "onset_of_direct_absorption_at_10_per_μm_eV": 3.92, "direct_absorption_at_589_nm_per_μm": 0, "efficiency_of_an_ideal_solar_cell_0.5_μm_thick_by_direct_absorption_percent": 1.0}, "ground_state": {"method": "r²SCAN+rVV10", "program": "dft", "energy_above_hull_meV_per_atom": 183, "magnetic_order": "none"}, "notes_on_the_results": {"notes": ["Every transition is moved up by 0.78 eV, which makes the least direct gap 3.21 eV, as in HSE06. That is also its band gap.", "The transition across r²SCAN+rVV10's least direct gap, at the zone-boundary point k = (1, 0, 0), is weak: its Kane energy 2|p|²/m is 0.04 eV, as a mean over polarisations. The first transition at that point whose mean Kane energy is 1 eV or more lies 1.20 eV higher.", "Direct absorption that is under 1 per μm, but can still matter in a thick piece, begins at the least direct gap of 3.21 eV.", "Some polarisation reaches 1 per μm at 3.47 eV, and at 3.77 eV all of them do, a spread of 0.30 eV. The first polarisation lies at 26° from a and the last at 20° from c, 30° apart. In between, the strongest absorption falls back to 1.1 per μm, at 3.69 eV.", "Up to 10 eV, the mean ε₂, smoothed, has peaks of 7.4 at 4.5 eV, 3.4 at 6.1 eV, 5.0 at 6.9 eV and 3.0 at 7.9 eV."]}, "run_times": {"this_property": ["HSE06 single point with band energies (50 atoms, 18 k-points, bands at 4 k-points): 36 s on 32 vCPUs (AMD EPYC).", "r²SCAN+rVV10 single point with independent-particle optics, 2 runs (50 atoms, 30 k-points): 39 s (1 k-point for the optics, 69 empty bands) and 10 min (138 empty bands) on 16 vCPUs (AMD EPYC).", "Together these used 3.2 vCPU-hours."]}}